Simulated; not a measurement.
{"formula": "Mn3AlC", "space_group": "Pm-3m", "property": "phonon spectrum", "method": {"name": "harmonic phonons by finite displacements in r²SCAN", "program": "The DFT code for the forces and phonopy 4.13 for the interpolation, with our own scripts for the force constants and sums", "known_error": "In our tests on crystals that r²SCAN makes magnetic metals, the highest optical frequency at Γ, without any longitudinal shift, was typically 4% from the measured one and at worst 19% (12 crystals), but it gave a stable ferromagnet (hcp Co) a large imaginary mode in two programs."}, "notes": ["The force constants are from frozen waves at 7 distinct wavevectors, on a superlattice that is at least 11 Å across.", "Its magnetic state has less symmetry than its space group, as has any distortion that comes with it, which can split modes, and where it makes two kinds of one named point, the softer is listed.", "The electrons are smeared by 0.15 eV, which weakens any anomaly that comes from the Fermi surface.", "The sums over the modes are given whether or not the crystal survives to each temperature, and leave out anharmonicity, thermal expansion, the electrons' part and the spins' part.", "The k-points can move a metal's low modes far: in our tests a denser mesh raised one by half in one metal, and made a large imaginary one real in another.", "An instability that the Fermi surface causes between the calculated wavevectors could be missed, as could a weak one to a uniform strain.", "The Debye temperature is that of a Debye spectrum with the same mean frequency, and can lie far from the usual one, which rests on the sound waves.", "The dispersion's lines are in the reciprocal axes of the conventional cell, and run from Γ up to the wave that doubles the primitive cell. A point with * is interpolated, which is least sure for the lowest branches, and can make a real mode imaginary. The moments make some equivalent directions unlike. Each line is only one of those, and its indices don't say which.", "The remaining notes are on the crystal's structure and ground state.", "A non-collinear magnetic order, of which none was calculated, may be lower.", "r²SCAN can give a metal moments that are too large, or that the real one lacks, and can choose the wrong order."], "caution": "The crystal's structure or ground state is in some doubt; see the notes after the results.", "values": {"has_imaginary_modes": false, "highest_frequency_cm-1": 719, "optical_frequencies_at_gamma_cm-1": [173, 188, 188, 232, 239, 239, 249, 249, 270, 640, 640, 698], "frequencies_at_zone_boundary_cm-1": {"M": [84, 154, 154, 170, 173, 173, 209, 241, 241, 248, 280, 348, 585, 585, 665], "R": [98, 98, 113, 163, 184, 184, 260, 267, 267, 283, 286, 393, 575, 575, 707], "X": [127, 127, 151, 151, 166, 166, 196, 196, 236, 244, 244, 330, 625, 625, 719]}, "dispersion_cm-1": {"(ζ, 0, 0)": {"ζ = 0": [0, 0, 0, 173, 189, 189, 232, 239, 239, 249, 249, 270, 640, 640, 698], "ζ = 1/8*": [37, 37, 69, 171, 185, 188, 229, 238, 246, 249, 249, 269, 635, 640, 696], "ζ = 1/4*": [72, 73, 123, 166, 174, 186, 221, 234, 241, 248, 264, 274, 622, 641, 692], "ζ = 3/8*": [104, 107, 155, 157, 157, 183, 213, 230, 233, 247, 259, 302, 609, 641, 687], "ζ = 1/2": [128, 129, 138, 144, 167, 183, 209, 228, 229, 246, 257, 314, 603, 642, 685]}, "(ζ, ζ, 0)": {"ζ = 0": [0, 0, 0, 173, 189, 189, 232, 239, 239, 249, 249, 270, 640, 640, 698], "ζ = 1/8*": [52, 62, 90, 169, 181, 189, 226, 241, 246, 247, 252, 267, 632, 638, 695], "ζ = 1/4*": [99, 102, 158, 159, 168, 187, 210, 242, 244, 251, 259, 285, 612, 626, 684], "ζ = 3/8*": [95, 135, 156, 169, 176, 188, 198, 241, 241, 251, 270, 327, 593, 601, 671], "ζ = 1/2": [84, 154, 154, 170, 173, 173, 209, 241, 241, 248, 280, 348, 585, 585, 665]}, "(ζ, ζ, ζ)": {"ζ = 0": [0, 0, 0, 173, 189, 189, 232, 239, 239, 249, 249, 270, 640, 640, 698], "ζ = 1/8*": [69, 72, 110, 165, 180, 187, 235, 235, 243, 249, 254, 266, 630, 636, 698], "ζ = 1/4": [107, 115, 140, 170, 172, 188, 234, 240, 244, 253, 267, 303, 607, 620, 699], "ζ = 3/8*": [105, 111, 114, 164, 180, 190, 253, 257, 259, 271, 277, 365, 584, 592, 703], "ζ = 1/2": [98, 98, 113, 163, 184, 184, 260, 267, 267, 283, 286, 393, 575, 575, 707]}}, "density_of_states": {"bin_width_cm-1": 40, "percent_of_modes": [0, 1, 10, 13, 16, 12, 23, 2, 3, 1, 0, 0, 0, 0, 4, 9, 1, 6]}, "mean_frequency_cm-1": 289, "mean_frequency_by_element_cm-1": {"Mn": 204, "Al": 236, "C": 599}, "debye_temperature_of_the_mean_frequency_K": 555, "widest_gap_cm-1": 182, "branch_groups": [{"branches": 12, "range_cm-1": [0, 393], "kinetic_energy_percent": {"Mn": 73, "Al": 25}}, {"branches": 2, "range_cm-1": [575, 642], "kinetic_energy_percent": {"C": 90, "Mn": 10}}, {"branches": 1, "range_cm-1": [665, 719], "kinetic_energy_percent": {"C": 91}}], "zero_point_energy_meV_per_atom": 53.8, "vibrational_free_energy_meV_per_atom": {"50 K": 54, "100 K": 52, "200 K": 40, "298 K": 20, "600 K": -80, "1000 K": -270}, "vibrational_entropy_J_per_K_mol_atoms": {"50 K": 1.2, "100 K": 5.9, "200 K": 15.8, "298 K": 23.5, "600 K": 39.2, "1000 K": 51.5}, "isochoric_heat_capacity_J_per_K_mol_atoms": {"50 K": 3.4, "100 K": 10.6, "200 K": 17.7, "298 K": 20.7, "600 K": 23.6, "1000 K": 24.4}, "isochoric_specific_heat_at_298_K_J_per_g_K": 0.508, "mean_on_site_force_constant_N_per_m": {"Mn": 170, "Al": 92, "C": 267}, "rms_displacement_along_one_axis_at_298_K_Å": {"Mn": 0.076, "Al": 0.081, "C": 0.067}, "rms_displacement_along_one_axis_at_0_K_Å": {"Mn": 0.043, "Al": 0.053, "C": 0.052}}, "measured": ["Measured: heat capacity 124.4 J/(mol K) (305.15 K)."], "structure": {"cell": {"a": 3.958}, "sites": [["Mn", "3c", 0, 0.5, 0.5], ["Al", "1a", 0, 0, 0], ["C", "1b", 0.5, 0.5, 0.5]], "relaxed_in": "r²SCAN", "starting_structure": "a calculated one from the Materials Project"}, "ground_state": {"method": "r²SCAN", "program": "dft", "energy_above_hull_meV_per_atom": 0, "magnetic_order": "antiferromagnetic"}, "notes_on_the_results": {"notes": ["The zone's boundary is listed only where a wave doubles the cell. The softest mode there has 100% of its kinetic energy on Mn. Mn moves furthest.", "The forces are those of its calculated antiferromagnetic order at 0 K.", "The remaining notes are on the crystal's structure and ground state.", "In its magnetic order, a distortion strains the crystal by up to 1.8% and shifts atoms by up to 0.03 Å, which is averaged out in the structure that is given."]}, "run_times": {"this_property": ["r²SCAN single point, 38 runs (spin-polarised): from 16 s (10 atoms, 1,000 k-points) to 4.2 min (40 atoms, 250 k-points) on 16 vCPUs (AMD EPYC), summing to 66 min.", "phonopy, phonon spectrum and thermal properties from given force constants (5 atoms): 1 s on 4 vCPUs (AMD EPYC).", "phonopy, phonon density of states from given force constants (5 atoms): 1 s on 4 vCPUs (AMD EPYC).", "phonopy, phonon dispersion from given force constants (5 atoms): 1 s on 4 vCPUs (AMD EPYC).", "Together these used 18 vCPU-hours."]}}